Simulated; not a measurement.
{"material": "amorphous LaAlO₃", "defect": "interstitial F", "method": "These results are calculated by density functional theory, in the hybrid HSE06 unless a key names another functional. The film is modelled by 6 periodic cells, with no surface, which were chosen from 8 for a low energy and a wide gap. First the learned potential PET-MAD-S 1.6 quenched them from the melt at about 60 K/ps, with springs to keep hot anions from pairing. r²SCAN then aged each by keeping whichever of over 100 local disturbances lowered it, and r²SCAN+rVV10 relaxed it to zero stress. Plain r²SCAN then relaxed its atoms once more. Each site is a random hollow of a cell. The film only relaxes about the defect, and isn't melted or annealed with it, so an impurity that was there during growth may be bonded otherwise. The search can move the defect by a bond or more, and to another place at each charge. Our plane-wave PAW DFT code relaxed each charge at fixed volume and spin, first in r²SCAN (500 eV) from distorted starts and from the neighbouring charges' structures, and then in HSE06 (450 eV) from the best of those, at the k-point (¼, ¼, ¼), with Γ too for the band edges. Spin–orbit coupling and zero-point motion are left out. Charged cells have Kumagai and Oba's correction, and vertical levels that of Gake et al., both in our own code, with the film's dielectric constants from perturbation theory in r²SCAN, at Γ in one to three of its cells.", "known_error": "In our tests, mostly on vacancies, H and main-group guests in oxides and nitrides, a site's thermodynamic level in HSE06 moved by 0.05 eV in VASP at the same structures (root mean square), by 0.2 in a cell four times as large, and by 0.2 with 60% more starts, which moved a mean of six sites by 0.1. Most hardly moved, and a few by 1 eV or more. Those starts moved HSE06's vertical levels by 0.4 eV, and formation energies in both HSE06 and r²SCAN by 0.2, apart from two sites in Si₃N₄. Where we compared them, HSE06's gaps of such cells lay from about 1.5 eV under measured ones (SiO₂ and AlN) to about 1 over (Nb₂O₅), so whether a level near an edge is in a real film's gap isn't settled.", "check_against_measurements": "In HSE06, eleven vertical levels in amorphous oxides were 0.9 eV from measured absorption, photoemission and detrapping energies (root mean square), which misses our bar of 0.6, though an absorption also has the attraction that these leave out. The error in a change was 1.2 eV, against 2.1 for predicting none. HSE06's thermodynamic levels in two silicate glasses failed against redox potentials in melts: under 80% of pairs were in order, and changes were worse than predicting none. A melt compensates each charge and these cells don't, and the errors follow the defect's charge, by about 1 eV for each unit.", "definitions": "A level is the Fermi level at which two relaxed charges are equal in energy, whatever barrier lies between them. A vertical level keeps the atoms of its first charge, and has no attraction between electron and hole. Each method's edges are its own highest filled and lowest empty levels of the same cell with nothing added. They can be tail states, and they and the film's own traps can lie on the miscoordinated atoms that a fast quench leaves. U is the level at which a charge gains an electron less that at which it loses one. It is given only at sites where every carrier is on or beside the defect, so its mean needn't be the difference of the mean levels. A carrier counts as spread if under about half of it lies in a sphere of 15 atoms' volume. So small a cell can't hold a shallow, hydrogen-like state. A state with no unpaired electron is spin-restricted. Each method has its own state of each charge, which is the lowest that it found, except that one with a spread carrier has to be 0.7 eV lower to count, and one with a carrier trapped elsewhere 0.5 eV. Charges that weren't tried can be lower, as the film itself can trap further carriers. A bond is any contact within 0.45 Å of the covalent radii's sum that no third atom bridges at over 80°. Formation energies have the Fermi level at the method's own valence edge, and exchange atoms with F₂ molecules. They leave out what the glass itself gained, where undoing the defect shows a gain. An atom's spin or share is that in its Voronoi cell.", "charges_tried": ["0", "−1"], "site": "2 of 6", "place_angstrom": [0.88, 0.47, 0.34], "the_host_cells_atoms_by_number_of_bonds_in_r2scan": {"Al": {"4": 21}, "La": {"6": 4, "7": 9, "8": 5, "9": 3}, "O": {"3": 17, "4": 43, "5": 3}}, "structure_before_relaxing_made_from_the_r2scan_host": {"lattice_angstrom": [[11.411, -0.065, 0.473], [-0.072, 11.292, -0.058], [0.481, -0.054, 11.593]], "positions_angstrom": {"Al1": [11.92, 5.52, 1.99], "Al2": [7.65, 8.76, 8.84], "Al3": [3.62, 9.73, 10.02], "Al4": [2.26, 4.85, 5.57], "Al5": [9.8, 1.09, 1.59], "Al6": [4.79, 3.87, 7.69], "Al7": [2.15, 7.43, 3.64], "Al8": [1.24, 0.4, 2.74], "Al9": [10.94, 6.61, 10.83], "Al10": [7.54, 11.59, 9.66], "Al11": [1.24, 2.41, 1.08], "Al12": [5.51, 10.56, 7.52], "Al13": [8.91, 5.59, 6.35], "Al14": [5.72, 2.47, 2.83], "Al15": [5.04, 7.95, 3.65], "Al16": [11.21, 4.38, 7.81], "Al17": [11.03, 9.11, 3.89], "Al18": [5.98, 10.92, 4.45], "Al19": [9.51, 6.64, 3.52], "Al20": [9.07, 0.08, 4.43], "Al21": [2.03, 7.95, 8.75], "La22": [8.03, 2.12, 7.08], "La23": [11.22, 7.58, 7.05], "La24": [10.89, 3.4, 4.6], "La25": [10.33, 2.48, 10.2], "La26": [11.61, 0.79, 6.89], "La27": [2.59, 9.81, 5.88], "La28": [4.68, 11.22, 0.88], "La29": [6.4, 4.93, 4.74], "La30": [2.49, 4.85, 9.91], "La31": [4.94, 7.1, 7.62], "La32": [2.52, 1.21, 9.29], "La33": [8.25, 9.52, 1.08], "La34": [7.91, 5.55, 9.33], "La35": [8.18, 4.66, 1.39], "La36": [7.71, 8.44, 5.52], "La37": [4.89, 7.22, 0.02], "La38": [5.85, 3.12, 10.69], "La39": [0.9, 8.65, 0.45], "La40": [3.65, 1.87, 5.25], "La41": [10.57, 10.08, 9.61], "La42": [3.56, 4.71, 2.23], "O43": [9.11, 0.75, 8.87], "O44": [8.82, 0.12, 2.7], "O45": [9.65, 6.81, 5.29], "O46": [10.56, 2.89, 7.22], "O47": [4.68, 3.48, 3.88], "O48": [9.83, 9.89, 4.88], "O49": [9.22, 5.48, -0.69], "O50": [0.68, 5.33, 6.11], "O51": [7.92, 3.22, 9.22], "O52": [4.08, 0.08, 10.56], "O53": [10.43, 5.29, 2.9], "O54": [11.34, 1.49, 2.53], "O55": [7.36, 6.26, 6.75], "O56": [5.52, 7.23, 5.2], "O57": [8.68, 4.12, 5.49], "O58": [3.75, 9.01, 11.64], "O59": [9.81, 11.26, 0.18], "O60": [1.78, 3.25, 4.93], "O61": [10.53, 8.25, 11.41], "O62": [6.6, 7.56, 9.55], "O63": [9.93, 1.41, 5.13], "O64": [9.84, 5.5, 7.81], "O65": [6.07, 9.25, 0.84], "O66": [1.69, 0.32, 4.42], "O67": [11.75, 6.11, 0.35], "O68": [5.41, 0.83, 3.42], "O69": [0.8, 8.3, 4.4], "O70": [10.1, 8.11, 2.78], "O71": [1.58, 6.9, 2.04], "O72": [3.97, 3.02, 9.0], "O73": [4.21, 9.69, 8.34], "O74": [3.37, 7.13, 9.54], "O75": [4.88, 10.88, 5.86], "O76": [2.4, 1.2, 1.7], "O77": [0.5, 7.11, 8.93], "O78": [2.4, 7.83, 7.04], "O79": [4.92, 2.62, 1.3], "O80": [9.18, 8.35, 8.1], "O81": [8.06, 9.93, 10.06], "O82": [2.54, 0.83, 6.97], "O83": [7.84, 6.34, 3.25], "O84": [6.92, 0.94, 11.19], "O85": [3.41, 8.65, 3.8], "O86": [6.45, 0.52, 8.38], "O87": [5.79, 3.03, 6.52], "O88": [11.96, 4.01, 9.31], "O89": [1.6, 2.62, 10.98], "O90": [6.64, 9.19, 7.42], "O91": [9.86, 2.6, 12.53], "O92": [7.56, -0.02, 5.32], "O93": [5.54, 5.1, 8.67], "O94": [6.94, 5.09, 11.51], "O95": [2.67, 5.9, 4.26], "O96": [6.22, 9.33, 3.75], "O97": [4.9, 6.7, 2.41], "O98": [0.39, 9.89, 7.0], "O99": [1.85, 9.47, 9.71], "O100": [3.58, 5.05, -0.03], "O101": [11.72, 0.84, 9.28], "O102": [1.25, 4.02, 1.84], "O103": [11.96, 10.05, 2.72], "O104": [3.56, 4.73, 6.75], "O105": [7.18, 3.36, 3.02], "F106": [0.88, 0.47, 0.34]}}, "gap_in_hse06_ev": 5.29, "gap_in_r2scan_ev": 4.23, "levels": [{"charges": "0/−1", "above_valence_edge_in_hse06_ev": 1.19, "below_conduction_edge_in_hse06_ev": 4.11, "above_valence_edge_in_r2scan_ev": -0.03, "notes_on_hse06": ["Here a carrier lies mainly on the film's atoms beyond the defect's first neighbours at charge 0, in a trap that the film has anyway or that the defect made."]}], "states_in_hse06": [{"charge": "0", "unpaired_electrons": 1, "carriers": "some trapped elsewhere in the film", "lowest_of_the_charges_tried_at_fermi_levels": "below 1.19 eV", "formation_energy_in_hse06_ev": -2.37, "formation_energy_in_r2scan_ev": -1.99, "bonds_of_the_added_F": "Al at 1.76, La at 2.48, La at 2.72 Å", "atoms_with_most_spin": [{"atom": "O65", "spin": 0.92, "from_the_added_atom_angstrom": 3.8, "bonds": "La at 2.41, La at 2.60, La at 2.81 Å"}], "other_minima": [{"uncorrected_energy_over_this_in_hse06_ev": 0.72, "unpaired_electrons": 1, "carriers": "on or beside the defect"}], "unpaired_electrons_tried_in_either_method": [1], "starts": {"HSE06": 2, "r²SCAN": 27}, "largest_force_ev_per_angstrom": 0.011, "relaxed_positions_of_atoms_that_moved_over_0.15_angstrom": {"Al1": [11.91, 5.68, 2.02], "Al3": [3.76, 9.78, 9.92], "Al5": [9.58, 1.35, 1.57], "Al8": [1.75, 0.08, 2.78], "Al9": [10.99, 6.9, 10.94], "Al11": [1.01, 2.53, 1.14], "La28": [4.75, 11.35, 0.83], "La30": [2.37, 4.8, 10.04], "La33": [8.67, 9.63, 1.19], "La35": [8.13, 4.81, 1.39], "La37": [4.87, 7.04, -0.1], "La39": [1.24, 8.81, 0.52], "O49": [9.07, 6.07, -0.49], "O54": [10.94, 2.02, 2.49], "O58": [4.03, 8.95, 11.43], "O59": [9.69, 11.48, 0.17], "O60": [1.72, 3.15, 5.03], "O61": [10.86, 8.58, 11.52], "O65": [6.31, 9.27, 0.84], "O66": [1.93, 0.22, 4.49], "O67": [11.79, 6.27, 0.38], "O74": [3.37, 6.97, 9.51], "O76": [2.19, 1.43, 1.8], "O80": [9.26, 8.34, 8.25], "O85": [3.4, 8.5, 4.07], "O88": [11.82, 4.1, 9.43], "O91": [9.49, 2.74, 12.34], "O95": [2.52, 5.78, 4.22], "O99": [2.01, 9.46, 9.7], "O102": [1.27, 4.19, 1.75], "O103": [11.79, 10.2, 2.73], "F106": [2.99, -1.02, 2.15]}}, {"charge": "−1", "unpaired_electrons": 0, "lowest_of_the_charges_tried_at_fermi_levels": "above 1.19 eV", "formation_energy_in_hse06_ev": -1.18, "formation_energy_in_r2scan_ev": -2.02, "correction_included_in_hse06_ev": 0.04, "bonds_of_the_added_F": "Al at 1.76, La at 2.47, La at 2.77 Å", "other_minima": [{"uncorrected_energy_over_this_in_hse06_ev": 0.49, "unpaired_electrons": 0}], "unpaired_electrons_tried_in_either_method": [0], "starts": {"HSE06": 3, "r²SCAN": 15}, "largest_force_ev_per_angstrom": 0.026, "relaxed_positions_of_atoms_that_moved_over_0.15_angstrom": {"Al1": [11.88, 5.73, 1.99], "Al5": [9.5, 1.36, 1.52], "Al8": [1.76, 0.13, 2.8], "Al9": [10.94, 6.94, 10.92], "Al11": [0.94, 2.57, 1.13], "La26": [11.73, 0.9, 6.89], "La28": [4.92, 11.11, 0.83], "La30": [2.42, 4.82, 10.11], "La33": [8.46, 9.63, 1.1], "La35": [8.13, 4.8, 1.4], "La37": [5.05, 7.19, 0.1], "La39": [1.15, 8.85, 0.52], "O44": [8.71, 0.26, 2.69], "O46": [10.56, 2.89, 7.38], "O48": [9.69, 9.89, 4.82], "O49": [9.02, 6.1, -0.5], "O50": [0.72, 5.36, 6.26], "O54": [10.84, 2.09, 2.44], "O58": [3.97, 8.86, 11.43], "O59": [9.64, 11.52, 0.12], "O60": [1.66, 3.16, 5.01], "O61": [10.8, 8.62, 11.51], "O65": [6.27, 9.23, 0.88], "O66": [1.95, 0.24, 4.51], "O67": [11.76, 6.35, 0.36], "O71": [1.56, 7.08, 2.07], "O74": [3.26, 6.93, 9.41], "O76": [2.1, 1.56, 1.92], "O77": [0.35, 7.34, 8.92], "O82": [2.62, 0.92, 7.08], "O85": [3.38, 8.52, 4.06], "O88": [11.82, 4.17, 9.47], "O91": [9.41, 2.74, 12.29], "O95": [2.48, 5.8, 4.21], "O102": [1.23, 4.25, 1.65], "O103": [11.79, 10.26, 2.75], "O104": [3.59, 4.6, 6.65], "F106": [2.97, -0.93, 2.11]}}]}